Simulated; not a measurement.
{"formula": "ReCl3", "space_group": "R-3m", "property": "band gap", "method": {"name": "HSE06, without phonons or spin–orbit coupling, but for the values that name the coupling", "program": "dft", "known_error": "We have no test on such crystals, and in our tests on other compounds of early transition metals HSE06 was usually wider than the measured gap, mostly an edge of absorption, by 0.4 to 1.0 eV."}, "notes": ["HSE06's band edges were sought on its k-mesh, at points where the ground state's bands lie at or near their edges, and where its own levels pointed to a narrower gap. So a place that symmetry doesn't fix is usually taken from those bands, and is only rough.", "The change that spin–orbit coupling makes to the gap is from HSE06 made self-consistent with it.", "Coordinates of k are in the reciprocal axes of the conventional cell."], "values": {"band_gap_eV": 1.52, "gap_type": "indirect", "valence_top_at": "near k = (0.33, 0.33, 0)", "conduction_bottom_at": "zone-boundary point k = (0, 0, 1.5)", "least_direct_gap_eV": 1.56, "least_direct_gap_at": "near k = (0.25, 0.5, 0.4)", "band_gap_with_spin_orbit_eV": 1.47, "gap_type_with_spin_orbit": "direct, or nearly so", "least_direct_gap_with_spin_orbit_eV": 1.47}, "structure": {"cell": {"a": 10.215, "c": 20.3}, "sites": [["Re", "18h", 0.0787, 0.9213, 0.2742], ["Cl", "18h", 0.1059, 0.8941, 0.1657], ["Cl", "18h", 0.1059, 0.8941, 0.3887], ["Cl", "18h", 0.1569, 0.8431, 0.7235]], "relaxed_in": "r²SCAN+rVV10", "starting_structure": "a measured one from the Crystallography Open Database"}, "ground_state": {"method": "r²SCAN+rVV10", "program": "dft", "energy_above_hull_meV_per_atom": 0, "band_gap_eV": 1.01, "band_gap_with_spin_orbit_eV": 0.98, "magnetic_order": "none"}, "run_times": {"this_property": ["HSE06 single point with band energies, 2 runs (24 atoms): 30 s (9 k-points, bands at 2 k-points) and 77 s (3×3×3 k-mesh, bands at 5 k-points) on 16 vCPUs (AMD EPYC).", "HSE06+SOC single point with band energies (24 atoms, 9 k-points, bands at 2 k-points): 2.5 min on 32 vCPUs (AMD EPYC).", "Together these used 1.8 vCPU-hours."]}}